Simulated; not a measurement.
{"formula": "MgZr2Pt2", "space_group": "P4/mbm", "property": "electric field gradients and quadrupole couplings", "method": {"name": "r²SCAN", "program": "dft", "known_error": "These runs use's own PAW data, which differ from the ground state's."}, "notes": ["The gradients are for atoms at rest. Vzz is the tensor's principal value of largest size. A coupling is the size of eQVzz/h, for the isotope's tabulated quadrupole moment Q (Stone, IAEA, INDC(NDS)-0833, 2021).", "Spin–orbit coupling is left out, which can move the gradients at and beside Pt. In our tests it moved some heavy elements' by next to nothing, and Bi's in Bi₂Se₃ by over half.", "We haven't compared a gradient at Pt with measurement, so the known error doesn't cover it."], "caution": "Some of these results are doubtful; see the notes after them.", "structure": {"cell": {"a": 7.591, "c": 3.371}, "sites": [["Mg", "2a", 0, 0, 0], ["Zr", "4h", 0.1674, 0.6674, 0.5], ["Pt", "4g", 0.3673, 0.8673, 0]], "relaxed_in": "r²SCAN", "starting_structure": "a calculated one from the Alexandria database"}, "values": {"sites": {"Mg": {"Vzz_1e21_V_per_m2": 1.18, "asymmetry": 0.0, "isotope": "25Mg", "quadrupole_coupling_size_MHz": 5.69, "highest_NQR_line_MHz": 1.71}, "Zr": {"Vzz_1e21_V_per_m2": 5.89, "asymmetry": 0.86, "isotope": "91Zr", "quadrupole_coupling_size_MHz": 25.1, "highest_NQR_line_MHz": 6.78}, "Pt": {"Vzz_1e21_V_per_m2": 26.9, "asymmetry": 0.14, "Vzz_axis": "along c"}}}, "ground_state": {"method": "r²SCAN", "program": "dft", "energy_above_hull_meV_per_atom": 22, "magnetic_order": "none"}, "notes_on_the_results": {"notes": ["By Löwdin's projections in the DFT code, Pt's d orbitals hold 8.97 electrons, and dxy + dx²−y² − (dxz + dyz)/2 − dz² is −0.01, with z along the axis of Vzz. These counts move charge from anions to cations, so they compare only between sites with like neighbours, and to about 0.03 electron. A positive imbalance makes Vzz more positive, but uneven p orbitals, which aren't counted, often outweigh it.", "The gradient at Pt is what is left of large parts that cancel.", "At Mg and Zr, a coarser mesh of k-points may change the gradient by up to a quarter, or by 0.04 × 10²¹ V/m² where it is small.", "Where the asymmetry is near 1, Vzz's sign and axis say little."]}, "run_times": {"this_property": ["r²SCAN single point with electric field gradients (10 atoms, 2,106 k-points): 3.0 min on 4 vCPUs (Intel Xeon).", "r²SCAN single point with electric field gradients on a coarser k-mesh as a check (10 atoms, 980 k-points): 25 s on 4 vCPUs (Intel Xeon).", "r²SCAN single point (10 atoms, 450 k-points): 26 s on 4 vCPUs (AMD EPYC).", "Together these used 15 vCPU-minutes."]}}